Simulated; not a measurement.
{"formula": "Sc3Se4", "space_group": "Cmmm", "property": "surface energy and work function", "of": {"face": "(0 1 0)", "terminations": ["ScSe2, with Sc2Se2 at 2.68 Å beneath it as cut", "Sc2Se2, with ScSe2 at 2.68 Å beneath it as cut"]}, "method": {"name": "r²SCAN on a slab", "program": "dft", "known_error": "In our r²SCAN tests, work functions were 0.2 eV too low on average and up to 0.7 (37 faces of 16 crystals), and five elements' mean surface energies within 21% of measurement; compounds' are untested."}, "notes": ["The surface stress is rough: in our test on one face of a metal, it went from 0.8 to 1.9 N/m with the mesh and the thickness.", "The cut breaks 10.1 Sc–Se (2.68 to 2.73 Å) bonds per nm², for the two new faces together.", "The slab's two sides differ, so its energy and stress are their means, and any pair of numbers is in the order of the terminations.", "The slab is bare and stoichiometric. A learned potential (PET-OMat) chose its cut and starting positions, from which r²SCAN relaxed it, with its middle held. A reconstruction may have been missed, and no other thickness was tried."], "values": {"mean_surface_energy_J_per_m2": 0.58, "work_function_eV": [4.39, 3.21], "mean_tensile_surface_stress_averaged_over_directions_N_per_m": 1.1, "outer_atoms_move_out_from_slab_middle_A": [{"Sc": -0.15, "Se": -0.03}, {"Se": {"least": 0.14, "greatest": 0.44}, "Sc": -0.15}]}, "structure": {"cell": {"a": 7.744, "b": 10.703, "c": 3.845}, "sites": [["Sc", "2a", 0, 0, 0], ["Sc", "4f", 0.25, 0.25, 0.5], ["Se", "4h", 0.2457, 0, 0.5], ["Se", "4i", 0, 0.255, 0]], "relaxed_in": "r²SCAN", "starting_structure": "a calculated one, made by putting other elements into a structure from the Materials Project or the Crystallography Open Database and relaxing it with the learned potential PET-OMat", "slab": {"atoms": 21, "thickness_A": 16.1, "surface_cell": {"a": 3.85, "b": 7.74, "gamma": 90.0}}}, "ground_state": {"method": "r²SCAN", "program": "dft", "energy_above_hull_meV_per_atom": 0, "magnetic_order": "none"}, "notes_on_the_results": {"notes": ["Another cut of this face gives 0.53 J/m²."]}, "run_times": {"this_property": ["The learned potential PET-OMat, first guess at the structure, which DFT may not use (7 atoms): 8 s on 4 vCPUs (Intel Xeon).", "The learned potential PET-OMat, screening and relaxations of candidate slabs, 3 runs (at most 112 atoms): from 43 s (1 face) to 2.3 min (13 faces) on 16 vCPUs, summing to 4.2 min.", "r²SCAN relaxation in a fixed cell (28 atoms, 25 k-points, cell with vacuum, 5 steps): 66 s on 4 vCPUs (AMD EPYC 9R45).", "r²SCAN single point, 3 runs: from 58 s (28 atoms, 64 k-points, cell with vacuum) to 1.7 min (7 atoms, 1,536 k-points) on 4 vCPUs, summing to 3.9 min.", "r²SCAN relaxation in a fixed cell, 3 runs (cell with vacuum): from 27 s (28 atoms, 25 k-points, 5 steps) to 69 s (42 atoms, 30 k-points, 4 steps) on 16 vCPUs (AMD EPYC), summing to 2.1 min.", "r²SCAN single point, 5 runs: from 17 s (7 atoms, 1,365 k-points) to 65 s (42 atoms, 60 k-points, cell with vacuum) on 16 vCPUs, summing to 3.1 min.", "Together these used 2.8 vCPU-hours.", "These runs were for 4 cuts of its faces together."]}}